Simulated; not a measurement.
{"formula": "AlN", "space_group": "P6_3mc", "property": "a dopant's or impurity's charge states, levels and formation energy", "of": {"defect": "interstitial O"}, "series": ["Guests between the atoms in AlN (P6_3mc)", "O between the atoms in different crystals"], "results": {"r²SCAN": {"method": {"name": "r²SCAN supercell at one k-point, searched from several starting structures in PBEsol, with more supplied afterwards, corrected for its size, and set against HSE06's band edges, with the energies of the states that are stable or nearly so from a larger supercell of 156 atoms", "program": "VASP 6.6.1 for the supercells and the alignment of the band edges, and our DFT code for the host's permittivities, gap in HSE06 and competing phases, with our own scripts for the search, the relaxations and the size correction", "known_error": "As it's run here, against 10 measured levels of interstitials (all in Si or Ge), this method was 0.08 eV off on average, or 7% of the gap (18% at worst), where guessing mid-gap is 27% off. Any that it didn't find in the gap (2) count as at its edge. That passed our mark. The tests of the method as it's run here weren't blind: the calculation, and our rules for which values count, were refined after results on those cases had been seen, though nothing was fitted to them. Formation energies were checked only for 8 interstitial 3d metals in Si, and were 0.43 eV (16%) from measured ones on average, and mostly too low.", "formation_energies": "They are VASP's, all raised by 0.10 eV, which is our DFT code's difference from it on single points at a charge of 0, each with its own elements. That is because VASP's PAW files here are lighter. At a charge of +3 the shifted energy still lies about 0.10 eV above our DFT code's."}, "values": {"host_band_gap_in_HSE06_eV": 5.6, "stable_charges": [2, 1, 0, -2], "further_charges_may_be_stable": true, "transition_levels": [{"charges": "+2/+1", "above_valence_band_eV": 1.7, "below_conduction_band_eV": 3.9}, {"charges": "+1/0", "above_valence_band_eV": 1.89, "below_conduction_band_eV": 3.71}, {"charges": "0/-2", "above_valence_band_eV": 3.35, "below_conduction_band_eV": 2.25}], "formation_energy_with_fermi_level_at_valence_band_top_eV": {"+2": 1.86, "+1": 3.56, "0": 5.45, "-1": 9.25, "-2": 12.14}, "formation_energy_with_fermi_level_in_mid_gap_eV": 5.45, "growth_for_these_energies": {"favours_the_defect": "most", "chemical_potentials_from_elements_at_0_K_eV": {"O": -4.03}, "in_equilibrium_with": ["N₂ gas at 1000 K and 1 bar", "solid Al₂O₃ from the Materials Project"]}, "unpaired_electrons": {"+2": 2, "+1": 1, "0": 0, "-2": 0}}, "bader_charges": {"method": "Bader's partition of r²SCAN's density in our DFT code, on VASP's structures and spins, in units of e. They are usually much smaller than formal charges.", "by_the_cell's_charge": {"+3": {"guest": -1.78, "nearest_neighbours": [{"element": "Al", "count": 4, "mean_charge": 2.52, "in_the_perfect_crystal": 2.5}]}, "+2": {"guest": -1.78, "nearest_neighbours": [{"element": "Al", "count": 4, "mean_charge": 2.52, "in_the_perfect_crystal": 2.5}]}, "+1": {"guest": -1.78, "nearest_neighbours": [{"element": "Al", "count": 4, "mean_charge": 2.52, "in_the_perfect_crystal": 2.5}]}, "0": {"guest": -1.15, "nearest_neighbours": [{"element": "Al", "count": 1, "mean_charge": 2.52, "in_the_perfect_crystal": 2.5}, {"element": "N", "count": 1, "mean_charge": -1.49, "in_the_perfect_crystal": -2.5}]}, "−2": {"guest": -1.77, "nearest_neighbours": [{"element": "Al", "count": 3, "mean_charge": 2.51, "in_the_perfect_crystal": 2.5}]}}}, "second_code": {"method": "Our DFT code repeated the stable states in r²SCAN as single points on VASP's structures and spins, with its own PAW files and its own energies of the elements. It then searched each for a lower electronic state, with the spin free and the atoms held. The structures, the band edges, any change in a larger supercell and any hydrogen-like estimate are taken from the first calculation, so those aren't checked.", "levels_above_valence_band": {"(+2/+1)": {"VASP_eV": 1.7, "dft_eV": 1.74, "difference_as_percent_of_the_gap": 0.7}, "(+1/0)": {"VASP_eV": 1.89, "dft_eV": 1.9, "difference_as_percent_of_the_gap": 0.2}, "(0/−2)": {"VASP_eV": 3.35, "dft_eV": 3.33, "difference_as_percent_of_the_gap": -0.3}}, "formation_energy_from_the_elements_in_mid_gap": {"VASP_eV": 1.32, "dft_eV": 1.42, "difference_as_percent": 7.4}, "search_by_charge": {"+3": "It found no state more than 0.05 eV lower.", "+2": "It found no state more than 0.05 eV lower.", "+1": "It found no state more than 0.05 eV lower.", "0": "It found no state more than 0.05 eV lower.", "−2": "It found no state more than 0.05 eV lower."}}, "g0w0": {"method": "Our DFT code ran G₀W₀ from r²SCAN, without spin–orbit coupling, on the host's own cell, with a k-mesh of 5×5×3, and on the defect's closed shells, with the supercell's 64 sites and one k-point. A closed shell's quasiparticle gives the level with the atoms held, and our own code corrects that for the cell's size, taking its charge as a point. VASP's energy of the relaxation that follows is added where an electron leaves, and subtracted where one arrives. A level that takes several electrons at once is the mean of its steps. These levels weren't converged in the cell's size or checked against measurements, and a d or f level can depend strongly on the functional from which G₀W₀ starts.", "host's_gap_eV": 6.4, "levels": {"(+1/0)": {"r²SCAN's_level_as_percent_of_HSE06's_gap": 34, "G₀W₀'s_level_above_its_valence_band_eV": 1.67, "as_percent_of_its_gap": 26, "steps": [{"from_charge": 0, "to_charge": 1, "G₀W₀'s_level_with_the_atoms_held_eV": -0.03, "r²SCAN's_relaxation_energy_eV": 1.71, "change_in_a_larger_supercell_eV": -0.01}]}, "(0/−2)": {"r²SCAN's_level_as_percent_of_HSE06's_gap": 60, "G₀W₀'s_level_above_its_valence_band_eV": 3.65, "as_percent_of_its_gap": 57, "steps": [{"from_charge": 0, "to_charge": -1, "G₀W₀'s_level_with_the_atoms_held_eV": 7.2, "r²SCAN's_relaxation_energy_eV": 2.96, "change_in_a_larger_supercell_eV": 0.09}, {"from_charge": -2, "to_charge": -1, "G₀W₀'s_level_with_the_atoms_held_eV": 1.85, "r²SCAN's_relaxation_energy_eV": 1.26, "change_in_a_larger_supercell_eV": -0.15}]}}}}, "HSE06": {"method": {"name": "HSE06 supercell at one k-point, with the atoms relaxed from where r²SCAN left them after a search in PBEsol, and from the structures that were supplied afterwards, and corrected for its size, with r²SCAN's changes of energy in a larger supercell of 156 atoms", "program": "Our DFT code, after the semilocal runs in VASP 6.6.1, with our own scripts for the search, the relaxations and the size correction", "known_error": "As it's run here, against 9 measured levels of interstitials (all in Si or Ge), this method was 0.13 eV off on average, or 12% of the gap (28% at worst), where guessing mid-gap is 26% off. Any that it didn't find in the gap (2) count as at its edge. That missed our pass mark, since it lacked over a fifth of the levels. It gave no value for 1 more. The tests of the method as it's run here weren't blind: the calculation, and our rules for which values count, were refined after results on those cases had been seen, though nothing was fitted to them."}, "values": {"host_band_gap_eV": 5.6, "stable_charges": [2, 1, 0, -2], "further_charges_may_be_stable": true, "transition_levels": [{"charges": "+2/+1", "above_valence_band_eV": 1.67, "below_conduction_band_eV": 3.93}, {"charges": "+1/0", "above_valence_band_eV": 1.8, "below_conduction_band_eV": 3.8}, {"charges": "0/-2", "above_valence_band_eV": 3.3, "below_conduction_band_eV": 2.29}], "capture_of_a_carrier": {"charge_before": 1, "captures": "electron", "zero_phonon_line_eV": 3.8, "relaxation_energy_eV": 1.45, "mean_phonon_energy_meV": null, "huang_rhys_factor": null, "classical_barrier_to_nonradiative_capture_eV": null, "emission_peak_if_radiative_eV": 2.35, "emission_width_at_300_K_eV": null}}, "second_code": {"method": "For a random sample, VASP repeated this study in HSE06 with its own PAW files, from the same structures of r²SCAN's and those that were supplied, which it relaxed. It shares the host's gap, the step from the supercell's k-point to the valence-band top, the permittivity and r²SCAN's changes in a larger supercell. It tried only the spins that those structures had, and made no search for a lower state.", "levels_above_valence_band": {"(+2/+1)": {"dft_eV": 1.67, "VASP_eV": 1.66, "difference_as_percent_of_the_gap": -0.1}, "(+1/0)": {"dft_eV": 1.8, "VASP_eV": 1.79, "difference_as_percent_of_the_gap": -0.2}, "(0/−2)": {"dft_eV": 3.3, "VASP_eV": 3.32, "difference_as_percent_of_the_gap": 0.3}}, "formation_energy_from_the_elements_in_mid_gap": {"dft_eV": 1.47, "VASP_eV": 1.41, "difference_as_percent": -3.8}}}, "DD-RSH-CAM": {"method": {"name": "DD-RSH-CAM supercell at one k-point, with the atoms relaxed from where r²SCAN left them after a search in PBEsol, and from the structures that were supplied afterwards, and corrected for its size, with r²SCAN's changes of energy in a larger supercell of 156 atoms", "program": "Our DFT code, after the semilocal runs in VASP 6.6.1, with our own scripts for the search, the relaxations and the size correction", "known_error": "As it's run here, against 9 measured levels of interstitials (all in Si or Ge), this method was 0.23 eV off on average, or 20% of the gap (54% at worst), and mostly too high, where guessing mid-gap is 26% off. Any that it didn't find in the gap (2) count as at its edge. That missed our pass mark, since it lacked over a fifth of the levels. It gave no value for 1 more. The tests of the method as it's run here weren't blind: the calculation, and our rules for which values count, were refined after results on those cases had been seen, though nothing was fitted to them."}, "values": {"host_band_gap_eV": 6.4, "stable_charges": [2, 1, 0, -2], "further_charges_may_be_stable": true, "transition_levels": [{"charges": "+2/+1", "above_valence_band_eV": 2.34, "below_conduction_band_eV": 4.06}, {"charges": "+1/0", "above_valence_band_eV": 2.43, "below_conduction_band_eV": 3.96}, {"charges": "0/-2", "above_valence_band_eV": 3.93, "below_conduction_band_eV": 2.47}], "capture_of_a_carrier": {"charge_before": 1, "captures": "electron", "zero_phonon_line_eV": 3.96, "relaxation_energy_eV": 1.57, "mean_phonon_energy_meV": null, "huang_rhys_factor": null, "classical_barrier_to_nonradiative_capture_eV": null, "emission_peak_if_radiative_eV": 2.39, "emission_width_at_300_K_eV": null}}, "second_code": {"method": "For a random sample, VASP repeated this study in DD-RSH-CAM with its own PAW files, from the same structures of r²SCAN's and those that were supplied, which it relaxed. It shares the host's gap, the step from the supercell's k-point to the valence-band top, the permittivity and r²SCAN's changes in a larger supercell. It tried only the spins that those structures had, and made no search for a lower state.", "levels_above_valence_band": {"(+2/+1)": {"dft_eV": 2.33, "VASP_eV": 2.35, "difference_as_percent_of_the_gap": 0.2}, "(+1/0)": {"dft_eV": 2.43, "VASP_eV": 2.4, "difference_as_percent_of_the_gap": -0.6}, "(0/−2)": {"dft_eV": 3.93, "VASP_eV": 3.92, "difference_as_percent_of_the_gap": -0.1}}}}}, "agreement": "The functionals r²SCAN, HSE06 and DD-RSH-CAM agree that this defect can turn positive (a donor level) or negative (an acceptor level), and that it is stable at a charge of +2, +1, 0 and −2. A level counts here however deep it is, and needn't dope the crystal. Further charges may be stable in each. Of the levels that can be compared, (+2/+1) differs most: r²SCAN, HSE06 and DD-RSH-CAM put it 30%, 30% and 37% of the way up their gaps, and differ by 7% of the gap. These results aren't independent: they share the structures that were supplied, the hybrids otherwise start from r²SCAN's structures and spins, or from each other's, and try no other charge, and r²SCAN takes HSE06's band edges.", "formation_energy_from_the_elements_in_mid_gap": {"about": "The guest comes from its element at 0 K, and any atom that it replaces returns to its own, so no compound limits their chemical potentials. The Fermi level is in the middle of HSE06's gap, and each method has its own lowest charge there. The elements have r²SCAN's structures and magnetic orders in each method, but for weak moments and moves worth under 0.05 eV, and any change that r²SCAN found in a larger supercell is added in each. Unless it's noted otherwise, the r²SCAN and rev-vdW-DF2 values are VASP's, shifted by our DFT code's difference from it on single points in r²SCAN. The HSE06 value comes from the same code and supercells as its levels, with no dispersion forces. The rev-vdW-DF2 value comes from single points in VASP on r²SCAN's structures and spins, at each charge within 0.5 eV of the lowest in r²SCAN. HSE06's and rev-vdW-DF2's formation energies haven't been checked against measurements.", "r²SCAN": {"program": "VASP, shifted towards our DFT code", "charge": 0, "energy_eV": 1.42}, "HSE06": {"program": "our DFT code", "charge": 0, "energy_eV": 1.47, "by_charge_with_fermi_level_at_valence_band_top_eV": {"+2": -1.99, "+1": -0.33, "0": 1.47, "−2": 8.08}}, "rev-vdW-DF2": {"program": "VASP, shifted towards our DFT code", "charge": 0, "energy_eV": 1.37}, "agreement": {"on_the_sign": "they agree", "spread_eV": 0.1, "spread_as_percent_of_the_mean_size": 7}}, "explaining_quantities": {"about": "These are for the first supercell, and the charges that came out stable, except those whose energy is only an estimate. Each functional relaxes from the last one's structure, and stops once it's predicted to gain under 8 meV more (16 in r²SCAN, after its first step), so distances may be a few hundredths of an Å off its own minimum, or still the last one's. One k-point can split bonds that should be equal, by as much as 6% for a soft centre in a narrow gap, and so a splitting of that size doesn't show a real distortion. A guest's move off its site may be false too. Orbitals are Kohn–Sham ones at the supercell's one k-point, which misses the band edges, and count from that functional's own valence-band top with no correction for the cell's charge, so they aren't transition levels. The nearest atoms needn't all be bonded.", "host_band_edges_on_r²SCAN's_structure_with_the_mean_potentials_aligned": {"r²SCAN": {"valence_band_top_eV": 0.0, "conduction_band_bottom_eV": 4.91}, "HSE06": {"valence_band_top_eV": -0.65, "conduction_band_bottom_eV": 4.95}}, "host_static_permittivity_in_r²SCAN_principal_values": [7.8, 7.8, 9.2], "r²SCAN": {"moments_and_shares": "within VASP's atomic spheres", "by_charge": {"+3": {"is_settled": false, "nearest_atoms_Å": {"Al": [1.88, 1.9, 1.95, 1.95]}, "largest_move_of_a_host_atom_Å": 2.34, "the_cell's_moment_μB": 1, "moment_on_the_guest_μB": 0.0, "highest_filled_orbital": {"eV": 0.13, "percent_on_the_guest": 0}, "lowest_empty_orbital": {"eV": 0.96, "percent_on_the_guest": 0}}, "+2": {"no_atom_moved_in_this_functional": true, "nearest_atoms_Å": {"Al": [1.9, 1.91, 1.96, 1.96]}, "largest_move_of_a_host_atom_Å": 2.34, "the_cell's_moment_μB": 2, "moment_on_the_guest_μB": 0.0, "highest_filled_orbital": {"eV": 0.23, "percent_on_the_guest": 1}, "lowest_empty_orbital": {"eV": 2.24, "percent_on_the_guest": 1}}, "+1": {"nearest_atoms_Å": {"Al": [1.87, 1.94, 1.95, 1.96]}, "largest_move_of_a_host_atom_Å": 2.13, "the_cell's_moment_μB": 1, "moment_on_the_guest_μB": 0.0, "highest_filled_orbital": {"eV": 1.11, "percent_on_the_guest": 0}, "lowest_empty_orbital": {"eV": 2.44, "percent_on_the_guest": 1}}, "0": {"no_atom_moved_in_this_functional": true, "nearest_atoms_Å": {"N": [1.47, 2.36], "Al": [1.75, 1.83]}, "largest_move_of_a_host_atom_Å": 0.56, "the_cell's_moment_μB": 0, "highest_filled_orbital": {"eV": 0.08, "percent_on_the_guest": 31}, "lowest_empty_orbital": {"eV": 5.63, "percent_on_the_guest": 12}}, "-2": {"no_atom_moved_in_this_functional": true, "nearest_atoms_Å": {"Al": [1.81, 1.82, 1.82], "N": [2.31]}, "largest_move_of_a_host_atom_Å": 0.22, "the_cell's_moment_μB": 0, "highest_filled_orbital": {"eV": 1.04, "percent_on_the_guest": 45}, "lowest_empty_orbital": {"eV": 5.88, "percent_on_the_guest": 0}}}}, "HSE06": {"moments_and_shares": "Hirshfeld's and Voronoi's, in our DFT code", "by_charge": {"+3": {"is_settled": false, "nearest_atoms_Å": {"Al": [1.87, 1.91, 1.95, 1.95]}, "largest_move_of_a_host_atom_Å": 2.35, "the_cell's_moment_μB": 1, "moment_on_the_guest_μB": 0.0, "highest_filled_orbital": {"eV": 0.17, "percent_on_the_guest": 0}, "lowest_empty_orbital": {"eV": 2.32, "percent_on_the_guest": 0}}, "+2": {"nearest_atoms_Å": {"Al": [1.9, 1.91, 1.96, 1.96]}, "largest_move_of_a_host_atom_Å": 2.34, "the_cell's_moment_μB": 2, "moment_on_the_guest_μB": 0.01, "highest_filled_orbital": {"eV": 0.17, "percent_on_the_guest": 1}, "lowest_empty_orbital": {"eV": 3.29, "percent_on_the_guest": 1}}, "+1": {"nearest_atoms_Å": {"Al": [1.87, 1.94, 1.95, 1.96]}, "largest_move_of_a_host_atom_Å": 2.13, "the_cell's_moment_μB": 1, "moment_on_the_guest_μB": 0.01, "highest_filled_orbital": {"eV": 1.03, "percent_on_the_guest": 0}, "lowest_empty_orbital": {"eV": 3.41, "percent_on_the_guest": 1}}, "0": {"nearest_atoms_Å": {"N": [1.46, 2.37], "Al": [1.74, 1.83]}, "largest_move_of_a_host_atom_Å": 0.55, "the_cell's_moment_μB": 0, "highest_filled_orbital": {"eV": 0.0, "percent_on_the_guest": 13}, "lowest_empty_orbital": {"eV": 6.4, "percent_on_the_guest": 3}}, "-2": {"nearest_atoms_Å": {"Al": [1.81, 1.81, 1.81], "N": [2.31]}, "largest_move_of_a_host_atom_Å": 0.22, "the_cell's_moment_μB": 0, "highest_filled_orbital": {"eV": 0.85, "percent_on_the_guest": 37}, "lowest_empty_orbital": {"eV": 6.58, "percent_on_the_guest": 0}}}}, "DD-RSH-CAM": {"moments_and_shares": "Hirshfeld's and Voronoi's, in our DFT code", "by_charge": {"+3": {"is_settled": false, "nearest_atoms_Å": {"Al": [1.87, 1.9, 1.95, 1.96]}, "largest_move_of_a_host_atom_Å": 2.35, "the_cell's_moment_μB": 1, "moment_on_the_guest_μB": 0.0, "highest_filled_orbital": {"eV": 0.01, "percent_on_the_guest": 0}, "lowest_empty_orbital": {"eV": 3.57, "percent_on_the_guest": 0}}, "+2": {"nearest_atoms_Å": {"Al": [1.88, 1.89, 1.96, 1.96]}, "largest_move_of_a_host_atom_Å": 2.36, "the_cell's_moment_μB": 2, "moment_on_the_guest_μB": 0.01, "highest_filled_orbital": {"eV": 0.02, "percent_on_the_guest": 1}, "lowest_empty_orbital": {"eV": 4.67, "percent_on_the_guest": 1}}, "+1": {"nearest_atoms_Å": {"Al": [1.87, 1.94, 1.94, 1.95]}, "largest_move_of_a_host_atom_Å": 2.13, "the_cell's_moment_μB": 1, "moment_on_the_guest_μB": 0.0, "highest_filled_orbital": {"eV": 1.02, "percent_on_the_guest": 0}, "lowest_empty_orbital": {"eV": 4.73, "percent_on_the_guest": 2}}, "0": {"nearest_atoms_Å": {"N": [1.44, 2.37], "Al": [1.73, 1.81]}, "largest_move_of_a_host_atom_Å": 0.54, "the_cell's_moment_μB": 0, "highest_filled_orbital": {"eV": -0.05, "percent_on_the_guest": 11}, "lowest_empty_orbital": {"eV": 7.31, "percent_on_the_guest": 2}}, "-2": {"nearest_atoms_Å": {"Al": [1.76, 1.77, 1.77], "N": [2.33]}, "largest_move_of_a_host_atom_Å": 0.19, "the_cell's_moment_μB": 0, "highest_filled_orbital": {"eV": 0.8, "percent_on_the_guest": 35}, "lowest_empty_orbital": {"eV": 7.47, "percent_on_the_guest": 0}}}}}, "structure": {"host": {"relaxed_in": "r²SCAN", "relaxed_by": "our DFT code", "cell": {"a": 3.107, "c": 4.979}, "sites": [["Al", "2b", "1/3", "2/3", 0], ["N", "2b", "1/3", "2/3", 0.3816]], "starting_structure": "a measured one from the Crystallography Open Database"}, "defect_in_r²SCAN": {"supercell_vectors_Å": [[7.768, 2.691, -4.979], [-1.554, 8.072, -4.979], [7.768, 2.691, 4.979]], "the_16_nearest_atoms_from_the_guest_by_charge_Å": {"+3, not settled": [["Al", 1.63, -0.94, 0.08], ["Al", 0.0, 0.0, -1.9], ["Al", 0.08, 1.8, 0.74], ["Al", -1.52, -0.97, 0.74], ["N", 1.29, -0.78, 2.04], ["N", 1.63, -0.94, -2.16], ["N", 0.08, 1.77, -2.33], ["N", -1.49, -0.96, -2.33], ["N", -1.47, 2.63, 0.15], ["N", -3.01, -0.05, 0.15], ["N", 1.64, 2.61, 0.16], ["N", -1.43, -2.73, 0.16], ["N", 0.08, 1.74, 2.63], ["N", -1.48, -0.95, 2.63], ["N", 1.64, -2.76, 0.11], ["N", 3.22, -0.03, 0.11]], "+2": [["Al", 1.62, -0.94, 0.3], ["Al", 0.03, -0.02, -1.9], ["Al", 0.07, 1.81, 0.74], ["Al", -1.54, -0.96, 0.74], ["N", 1.18, -0.69, 2.12], ["N", 0.08, 1.76, -2.35], ["N", -1.49, -0.95, -2.35], ["N", 1.63, -0.94, -2.26], ["N", -1.48, 2.63, 0.13], ["N", -3.02, -0.04, 0.13], ["N", 1.64, 2.6, 0.15], ["N", -1.44, -2.72, 0.15], ["N", 0.05, 1.79, 2.62], ["N", -1.53, -0.94, 2.62], ["N", 3.21, -0.04, 0.1], ["N", 1.64, -2.76, 0.1]], "+1": [["Al", -0.05, -0.03, -1.87], ["Al", -0.11, 1.75, 0.84], ["Al", 1.47, -0.97, 0.84], ["Al", -1.68, -0.97, 0.29], ["N", -1.15, -0.67, 1.99], ["N", 1.48, -0.98, -2.28], ["N", -0.12, 1.77, -2.28], ["N", -1.65, -0.96, -2.19], ["N", 1.43, 2.61, 0.22], ["N", 2.98, -0.06, 0.22], ["N", -1.66, 2.59, 0.23], ["N", 1.42, -2.73, 0.23], ["N", -0.09, 1.75, 2.73], ["N", 1.48, -0.95, 2.73], ["N", -3.26, -0.04, 0.14], ["N", -1.66, -2.8, 0.14]], "0": [["N", -0.67, 0.35, 1.26], ["Al", -0.49, 0.25, -1.66], ["Al", 1.05, -0.63, 1.36], ["N", 1.13, -0.68, -1.96], ["Al", -0.57, 2.19, 1.43], ["Al", -2.21, -0.65, 1.42], ["N", 2.6, 0.27, 0.74], ["N", 1.04, -2.42, 0.74], ["Al", 2.56, 0.26, -1.18], ["N", -0.55, 2.1, -1.85], ["Al", 1.03, -2.39, -1.18], ["N", -2.12, -0.62, -1.84], ["N", 1.0, 2.95, 0.73], ["N", -2.09, -2.38, 0.73], ["Al", 1.0, 2.94, -1.18], ["Al", -2.08, -2.38, -1.18]], "-2": [["Al", -1.43, -0.83, -0.74], ["Al", 0.01, 1.66, -0.74], ["Al", 1.45, -0.83, -0.73], ["N", -1.68, -0.99, 1.24], ["N", 0.03, 1.96, 1.23], ["N", 1.72, -0.98, 1.23], ["Al", -1.47, 0.86, 1.63], ["Al", 0.02, -1.74, 1.65], ["Al", 1.53, 0.87, 1.66], ["N", -1.65, 0.96, -1.5], ["N", 0.01, -1.91, -1.5], ["N", 1.66, 0.95, -1.5], ["Al", 0.01, -3.6, -0.8], ["Al", 3.13, 1.8, -0.8], ["Al", -3.12, 1.81, -0.83], ["N", -3.07, 1.78, 1.08]]}}}, "notes": {"on all the methods": ["Charges from +3 to −2 were calculated, in a supercell of 64 atoms whose images lie 9.6 Å apart. There, at one mean-value k-point, away from Γ, VASP relaxed 89 defect structures with PBEsol, and then, with r²SCAN, the best at each charge that the defect held. A relaxation stops, often at its first step in the second functional, once it is predicted to gain under 4 meV more in the first or 8 meV in the second (16 after its first step), and that gain is counted. One that runs out of steps may have up to 50 meV left. The size correction (after Kumagai and Oba) uses a static permittivity of 7.8 to 9.2 by axis. Of the structures in PBEsol, 60 began from random places, at charges of +2, +1, 0, −1 and −2. Where PBEsol left other forms near the best there, the lowest few were relaxed in r²SCAN too. Last, ten in PBEsol began from the best structure of a nearby charge. That stage found no clearly lower state that is counted. Since the first supercell's size can decide between close structures, two more of them, at charges of +2 and +1, were relaxed in r²SCAN in a larger one too. Of those, one gave no usable energy. No clearly lower state came of that. After all that, three more structures were supplied, since other runs of ours suggested a lower state or a further stable charge. At +1 there was one that we had reached by relaxations, at this charge or others, from a structure that a separate search of ours by DFT had found for the same defect in another supercell. At +3 and +2 there were two that we had reached by relaxations, at this charge or others, from a starting structure with the guest in a host atom's place and that atom beside it. Each was relaxed in r²SCAN in the first supercell and, if it was sound there, in the larger one, which decides. That lowered r²SCAN's own state by 2.45 eV at +2 and 0.71 eV at +1. At +3 it gave the only state that the defect holds by itself in r²SCAN. This study's search in PBEsol hadn't reached +3. Each form that we had reached so was also tried in PBEsol at any nearby charge where it seemed promising, and only the best were supplied.", "But for what was supplied, only its likeliest places and some random ones were calculated, so a lower one may have been missed.", "A guest that takes a host atom's site, and leaves that atom between the others, can count as this defect too, but the search often misses such forms. The values aren't compared with those of the two as separate defects, which may cost less.", "At a charge of +3, +2 and +1 it has in effect taken one N's site in the first supercell, so the atom without a site is the host's.", "Only the nearest neighbours are listed, so longer bonds may be left out.", "Every value leaves out spin–orbit coupling, which in r²SCAN hardly changes the host's gap.", "The host was relaxed with its symmetry kept. On a coarser k-mesh that both codes took, VASP's gap with the supercell's PAW files differs from our DFT code's in HSE06 by −0.013 eV (−0.2%), and in DD-RSH-CAM by −0.056 eV (−0.9%). The conduction-band bottom is set by our DFT code's gap, so depths below it from VASP's cells would change by as much against VASP's own.", "DD-RSH-CAM's share of exact exchange comes from the electronic permittivity in r²SCAN, and wasn't made self-consistent. Fitted to the screening in the random-phase approximation on r²SCAN's bands, its inverse range is 1.43 Å⁻¹.", "The search can still miss a lower structure. In 91 settled defects of a random sample, twelve further random starting structures at each charge that they held lowered the least energy at some Fermi level by over 0.1 eV in 11, in r²SCAN's first supercell. The median of those falls was 0.4 eV (17% of the gap), and the largest 1.9 eV. Counting unstable charges too, 27 of 424 states fell by over 0.1 eV. This record's values include no such further random structures.", "To scale any error here, 0.1 eV is 1.8% of this crystal's gap in HSE06. The tests and other runs of ours that the methods' notes cite mostly used earlier builds of the programs."], "on r²SCAN": ["Aligned by the mean electrostatic potential, HSE06's valence-band top lies 0.65 eV below r²SCAN's, and its conduction-band bottom 0.04 eV above r²SCAN's, whose gap is 4.91 eV with the supercell's settings. Unless it is said below, a deep level stays put while those edges move, so its depth changes by that edge's shift.", "With r²SCAN, VASP also relaxed the states that are stable or nearly so in a larger supercell, of 156 atoms whose images lie 12.3 Å apart, and corrected them likewise. That changed their energies by +0.01 eV at +3, −0.03 eV at +2, +0.02 eV at +1, +0.01 eV at 0, +0.10 eV at −1 and −0.04 eV at −2. The results include those changes, while the structures and the relaxation that follows a capture are the first cell's. Any other charge takes the change of the nearest one that was repeated. Counting from the valence-band top, the first cell alone gave (+3/+2) at 0.19 eV; (+2/+1) at 1.64 eV; (+1/0) at 1.90 eV; (0/−2) at 3.38 eV. Not all of that is settled.", "The level (0/−2) takes more than one electron at once (negative U), and there the charge −1 lies 0.45 eV higher.", "At a charge of −2, it has 3 Al at 1.82 Å. At a charge of 0, it has 1 N at 1.47 Å and 1 Al at 1.75 Å. At a charge of +1, with one unpaired electron and 63% of the atoms' spin on one N, it has 4 Al at 1.87 to 1.96 Å, and one N atom has moved 2.1 Å away from it, and two N have formed a bond of 1.39 Å. At a charge of +2, with two unpaired electrons and 81% of the atoms' spin on two N, it has 4 Al at 1.90 to 1.96 Å, and one N atom has moved 2.3 Å away from it, and two N have formed a bond of 1.28 Å. At a charge of +3, with one unpaired electron and 61% of the atoms' spin on one N, it has 4 Al at 1.88 to 1.95 Å, and one N atom has moved 2.3 Å away from it, and two N have formed a bond of 1.21 Å.", "From its element at 0 K, whatever else that would form, it costs 4.03 eV less.", "At a charge of −2 the defect can capture a hole from the valence-band top, which frees 2.90 eV. Its luminescence isn't settled, since in one parabola the forces would account for under half of the relaxation within the cell (as where a bond forms or breaks, or more rarely where one k-point sets the two states' unlike orientations apart in energy). The atoms then move, by 5.7 amu^½ Å in mass-weighted distance. Any error in HSE06's gap passes into these energies. This capture is at the level (−1/−2), 2.90 eV above the valence-band top and 2.70 eV below the conduction-band bottom. That isn't among the levels above, since the state at a charge of −1 misses being stable by 0.45 eV where it comes nearest. In that state, with one unpaired electron and 82% of the atoms' spin on one N and one O, it has 3 Al at 1.75 to 1.97 Å and 1 N at 2.05 Å, and one N atom has moved 1.0 Å away from it.", "The study stops at a charge of +3, though the defect may have more electrons to lose. So a level may be missing, and the formation energy too high where the Fermi level is low.", "At a charge of +3 the last hole lies on the host, is repelled by the defect, and is bound by less than the valence-band top moves from r²SCAN to HSE06, so that charge isn't counted. Whether a charge more positive than +2 is stable isn't known, since that turns on an energy that this method can't give.", "These numbers aren't settled, and are only for information. With the Fermi level at the valence-band top, the formation energy came out at 1.72 eV at a charge of +3. Counted from the valence-band top, the runs put the level (+3/+2) at 0.14 eV.", "N₂ and O₂ are taken as no richer than at 1000 K and 1 bar, and all else is at 0 K.", "The charge +1 is stable by only 0.10 eV, which is within this method's error, so it may not be stable at all. HSE06 often makes so wide a gap too narrow, by a few tenths of an eV or, in the widest, by over 2 eV, so levels may lie further from one edge or both than is given, and one just inside the true gap may be missed. The edges' error also passes into the formation energies of charged states, and of those with a shallow or localised carrier.", "The chemical potentials rest on energies at 0 K in r²SCAN, by our DFT code, of the elements, the host and any competing phases, each relaxed within its symmetry and searched for lower magnetic states in small cells. Those phases were picked from lists of known and predicted crystals by earlier calculations and learned potentials' estimates, so one may have been missed. Unmeasured cells that seem to be only the host with a little of the guest weren't counted."], "on HSE06": ["Our DFT code then relaxed the perfect cell and nine of the defect's structures in HSE06, on the same lattice. The perfect cell's atoms hardly moved. The valence-band top and the gap of 5.60 eV are HSE06's by our DFT code for the crystal's own cell, whose atoms were relaxed likewise, but on a k-mesh and with its symmetry kept. That hardly changed the gap.", "A charge of +3 isn't counted, since in r²SCAN the last carrier at +3 lies on the host, and is repelled by the defect.", "At each structure's end our DFT code searched for a lower electronic state, with the net spin free. The atoms were held in that search, so it can miss a state that is lower only once they have moved. For the states that count it found none more than 0.03 eV lower.", "Last, this hybrid relaxed the defect straight from each supplied structure. At +3, +2 and +1 that gave the state that counts, whose gain on relaxing is from there.", "With r²SCAN, VASP also relaxed the states that are stable or nearly so in a larger supercell, of 156 atoms whose images lie 12.3 Å apart, and corrected them likewise. That changed their energies by +0.01 eV at +3, −0.03 eV at +2, +0.02 eV at +1, +0.01 eV at 0, +0.10 eV at −1 and −0.04 eV at −2. HSE06 wasn't run in that cell, and its energies at those charges are given the same changes. Any other charge takes the change of the nearest one that was repeated.", "As the Fermi level rises through the gap, the defect's charge seems to go from +3 to +2, then +1, then 0, then −2. (+3/+2) isn't settled, and came out 0.06 eV above the valence-band top and 5.53 eV below the conduction-band bottom. (+2/+1) lies 1.67 eV above the valence-band top and 3.93 eV below the conduction-band bottom. (+1/0) lies 1.80 eV above the valence-band top and 3.80 eV below the conduction-band bottom. (0/−2) lies 3.30 eV above the valence-band top and 2.29 eV below the conduction-band bottom. It takes more than one electron at once (negative U), and there the charge −1 lies 0.64 eV higher.", "Counting from the valence-band top, the study from r²SCAN's energies, in the same gap, has (+3/+2) at 0.14 eV; (+2/+1) at 1.70 eV; (+1/0) at 1.89 eV; (0/−2) at 3.35 eV. Not all of that study's levels are settled.", "At a charge of −2, it has 3 Al at 1.81 Å. At a charge of 0, it has 1 N at 1.46 Å and 1 Al at 1.74 Å. At a charge of +1, with one unpaired electron and 56% of the atoms' spin on one N, it has 4 Al at 1.87 to 1.96 Å, and one N atom has moved 2.1 Å away from it, and two N have formed a bond of 1.38 Å. At a charge of +2, with two unpaired electrons and 74% of the atoms' spin on two N, it has 4 Al at 1.90 to 1.96 Å, and one N atom has moved 2.3 Å away from it, and two N have formed a bond of 1.28 Å. At a charge of +3, with one unpaired electron and 77% of the atoms' spin on two N, it has 4 Al at 1.87 to 1.95 Å, and one N atom has moved 2.4 Å away from it, and two N have formed a bond of 1.18 Å.", "The defect's own relaxation in HSE06 gained 0.07 eV at +3, 0.01 eV at +2, 0.01 eV at +1, 0.01 eV at 0, 0.01 eV at −1 and 0.01 eV at −2.", "At a charge of +1 the defect can capture an electron from the conduction-band bottom, which frees 3.80 eV. The atoms then rearrange, by 8.2 amu^½ Å in mass-weighted distance, and give 1.45 eV to phonons, so the emission peaks at 2.35 eV. Of that relaxation, 0.24 eV is the correction for the cell's size, mostly for the ions' polarisation beyond it. The motion and its forces are only those within the cell. An atom moves by 1.5 Å or more, even to the nearest copy of the final structure. Any error in HSE06's gap passes into these energies. So this capture's relaxation may include a step from one well to another, which one pair of parabolas doesn't describe, and no phonon energy, Huang–Rhys factor, barrier or width is given. This hybrid's light, as it's calculated here, wasn't checked against measurement.", "That near the valence-band top, and at so high a charge, (+3/+2) may not lie in the gap at all, given the error of the correction for the cell's size. The study stops at a charge of +3, though the defect may have more electrons to lose. So a level may be missing where the Fermi level is low.", "The charge +1 is stable by only 0.07 eV, which is within this method's error, so it may not be stable at all. HSE06 often makes so wide a gap too narrow, by a few tenths of an eV or, in the widest, by over 2 eV, so levels may lie further from one edge or both than is given, and one just inside the true gap may be missed.", "The search can miss holes that are trapped on separate anions, and the hybrid was given a further start for them only where its notes say so, on one choice of atoms. So a state with several holes may lie lower than any here, by some tenths of an eV or more, which would move or add levels on the valence band's side."], "on DD-RSH-CAM": ["Our DFT code then relaxed the perfect cell and nine of the defect's structures in DD-RSH-CAM, on the same lattice. The perfect cell's atoms hardly moved. The valence-band top and the gap of 6.40 eV are DD-RSH-CAM's by our DFT code for the crystal's own cell, whose atoms were relaxed likewise, but on a k-mesh and with its symmetry kept. That hardly changed the gap. DD-RSH-CAM's share of exact exchange falls from 100% at short range to 24% at long range, which is the inverse of the crystal's electronic permittivity, and is half way between at 0.3 Å.", "A charge of +3 isn't counted, since in r²SCAN the last carrier at +3 lies on the host, and is repelled by the defect.", "At each structure's end our DFT code searched for a lower electronic state, with the net spin free. The atoms were held in that search, so it can miss a state that is lower only once they have moved. For the states that count it found none more than 0.03 eV lower.", "Last, this hybrid relaxed the defect straight from each supplied structure. At +3, +2 and +1 that gave the state that counts, whose gain on relaxing is from there.", "With r²SCAN, VASP also relaxed the states that are stable or nearly so in a larger supercell, of 156 atoms whose images lie 12.3 Å apart, and corrected them likewise. That changed their energies by +0.01 eV at +3, −0.03 eV at +2, +0.02 eV at +1, +0.01 eV at 0, +0.10 eV at −1 and −0.04 eV at −2. DD-RSH-CAM wasn't run in that cell, and its energies at those charges are given the same changes. Any other charge takes the change of the nearest one that was repeated.", "As the Fermi level rises through the gap, the defect's charge seems to go from +3 to +2, then +1, then 0, then −2. (+3/+2) isn't settled, and came out 0.60 eV above the valence-band top and 5.80 eV below the conduction-band bottom. (+2/+1) lies 2.34 eV above the valence-band top and 4.06 eV below the conduction-band bottom. (+1/0) lies 2.43 eV above the valence-band top and 3.96 eV below the conduction-band bottom. (0/−2) lies 3.93 eV above the valence-band top and 2.47 eV below the conduction-band bottom. It takes more than one electron at once (negative U), and there the charge −1 lies 0.69 eV higher.", "Counting from the valence-band top, the study from r²SCAN's energies, in HSE06's gap of 5.6 eV, has (+3/+2) at 0.14 eV; (+2/+1) at 1.70 eV; (+1/0) at 1.89 eV; (0/−2) at 3.35 eV. That puts (+3/+2) 5.45 eV, (+2/+1) 3.90 eV, (+1/0) 3.71 eV and (0/−2) 2.25 eV below HSE06's conduction-band bottom. Not all of that study's levels are settled.", "At a charge of −2, it has 3 Al at 1.77 Å. At a charge of 0, it has 1 N at 1.44 Å and 1 Al at 1.73 Å. At a charge of +1, with one unpaired electron and 59% of the atoms' spin on one N, it has 4 Al at 1.87 to 1.95 Å, and one N atom has moved 2.1 Å away from it, and two N have formed a bond of 1.38 Å. At a charge of +2, with two unpaired electrons and 77% of the atoms' spin on two N, it has 4 Al at 1.88 to 1.96 Å, and one N atom has moved 2.4 Å away from it, and two N have formed a bond of 1.26 Å. At a charge of +3, with one unpaired electron and 56% of the atoms' spin on one N, it has 4 Al at 1.87 to 1.96 Å, and one N atom has moved 2.4 Å away from it, and two N have formed a bond of 1.16 Å.", "The defect's own relaxation in DD-RSH-CAM gained 0.13 eV at +3, 0.03 eV at +2, 0.01 eV at +1, 0.04 eV at 0, 0.03 eV at −1 and 0.06 eV at −2.", "At a charge of +1 the defect can capture an electron from the conduction-band bottom, which frees 3.96 eV. The atoms then rearrange, by 8.2 amu^½ Å in mass-weighted distance, and give 1.57 eV to phonons, so the emission peaks at 2.39 eV. Of that relaxation, 0.24 eV is the correction for the cell's size, mostly for the ions' polarisation beyond it. The motion and its forces are only those within the cell. An atom moves by 1.5 Å or more, even to the nearest copy of the final structure. Any error in DD-RSH-CAM's gap passes into these energies. So this capture's relaxation may include a step from one well to another, which one pair of parabolas doesn't describe, and no phonon energy, Huang–Rhys factor, barrier or width is given. This hybrid's light, as it's calculated here, wasn't checked against measurement.", "The study stops at a charge of +3, though the defect may have more electrons to lose. So a level may be missing where the Fermi level is low.", "The charge +1 is stable by only 0.05 eV, which is within this method's error, so it may not be stable at all.", "The search can miss holes that are trapped on separate anions, and the hybrid was given a further start for them only where its notes say so, on one choice of atoms. So a state with several holes may lie lower than any here, by some tenths of an eV or more, which would move or add levels on the valence band's side."]}, "run_times": ["HSE06 single point, with a search for lower states, in our DFT code (64 atoms): 84 s on 8 vCPUs (AMD EPYC).", "HSE06 relaxation, with a search for lower states, in our DFT code, 7 runs (64 to 65 atoms): 38 to 1,026 s each on 8 vCPUs (AMD EPYC, Intel Xeon).", "HSE06 band edges of the host in our DFT code, 2 runs (4 atoms): 5 to 6 s each on 16 vCPUs (AMD EPYC).", "HSE06 relaxation of the host's own cell in our DFT code (4 atoms): 16 s on 8 vCPUs (Intel Xeon).", "DD-RSH-CAM single point, with a search for lower states, in our DFT code (64 atoms): 139 s on 8 vCPUs (AMD EPYC).", "DD-RSH-CAM relaxation, with a search for lower states, in our DFT code, 7 runs (64 to 65 atoms): 61 to 1,575 s each on 8 vCPUs (AMD EPYC, Intel Xeon).", "DD-RSH-CAM band edges of the host in our DFT code (4 atoms): 8 s on 16 vCPUs (AMD EPYC).", "DD-RSH-CAM relaxation of the host's own cell in our DFT code (4 atoms): 20 s on 8 vCPUs (Intel Xeon).", "HSE06 relaxation, with a search for lower states, in our DFT code, 3 runs (65 atoms): 15 to 18 s each on one H100.", "HSE06 single point, with a search for lower states, in our DFT code (65 atoms): 9 s on one H100.", "DD-RSH-CAM relaxation, with a search for lower states, in our DFT code, 3 runs (65 atoms): 23 to 56 s each on one H100.", "DD-RSH-CAM single point, with a search for lower states, in our DFT code (65 atoms): 12 s on one H100.", "HSE06 single point of a reference in our DFT code (2 atoms): 10 s on 8 vCPUs (AMD EPYC).", "r²SCAN single point, with a search for lower states, in our DFT code, 6 runs (64 to 65 atoms): 29 to 74 s each on 8 vCPUs (AMD EPYC, Intel Xeon).", "r²SCAN single point of a reference in our DFT code (2 atoms): 9 s on 8 vCPUs (AMD EPYC).", "G₀W₀ of the host in our DFT code (4 atoms): 7 s on 16 vCPUs (AMD EPYC).", "G₀W₀ of a doped supercell in our DFT code, 2 runs (65 atoms): 17 to 63 s each on 16 vCPUs (AMD EPYC)."]}